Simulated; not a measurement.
{"formula": "La3BiO4Se3", "space_group": "Amm2", "property": "Seebeck coefficient against doping and temperature", "of": {"carriers": "electrons"}, "method": {"name": "Boltzmann equation at a constant relaxation time, on HSE06's bands with spin–orbit coupling, as our own script fitted them to its levels and r²SCAN's", "program": "The DFT code and BoltzTraP2 26.3.1", "known_error": "In our only tests with gaps over 1 eV in r²SCAN, on three oxides and TiCoSb, whose gaps reach 2.2 eV, it fell short of all 14 measured coefficients, typically by a third."}, "notes": ["BoltzTraP2 interpolated the bands from 674 k-points that symmetry leaves distinct, and misses further points near the edges by about 3 meV.", "Each mass is that of one parabolic band with as many electrons and the same conductivity or Seebeck coefficient.", "While one sign of carrier conducts, the coefficient depends on how the relaxation time changes with energy, and not on its length. The second set of values has scattering in proportion to the density of states, which in doped crystals missed measurements by more, nearly always falling short, and sometimes had the wrong sign.", "Doping only moves the Fermi level in the static crystal's bands, which is crude at 10²¹ per cm³. Phonon drag and polarons are left out, and whether the crystal can be so doped or so heated isn't calculated.", "The remaining notes are on the crystal's structure and ground state.", "Without spin–orbit coupling, the gap in r²SCAN of a compound of Pb, Bi or Po can be far wider than the real one, as it is in PbTe and Bi₂Te₃.", "With spin–orbit coupling a gap in r²SCAN is usually too narrow, so it needn't be nearer the real one than the gap without."], "caution": "Some of these results are doubtful; see the notes after them.", "structure": {"cell": {"a": 8.495, "b": 4.069, "c": 13.265}, "sites": [["La", "2a", 0, 0, 0], ["La", "4c", 0.2378, 0, 0.3121], ["Bi", "2b", 0.5, 0, 0.9776], ["O", "2a", 0, 0, 0.4127], ["O", "2b", 0.5, 0, 0.3862], ["O", "4c", 0.2494, 0, 0.9084], ["Se", "2a", 0, 0, 0.6892], ["Se", "4c", 0.3534, 0, 0.6407]], "relaxed_in": "r²SCAN", "starting_structure": "a calculated one, made by putting other elements into a structure from the Materials Project or the Crystallography Open Database and relaxing it with the learned potential PET-OMat"}, "values": {"net_doping_per_cm3": [1e+18, 1e+19, 1e+20, 1e+21], "seebeck_coefficient_microvolt_per_K": {"300 K": [-580, -384, -207, -83], "600 K": [-697, -499, -305, -128], "900 K": [-749, -550, -354, -166]}, "seebeck_coefficient_with_scattering_by_density_of_states_microvolt_per_K": {"300 K": [-496, -300, -123, -96], "600 K": [-644, -447, -261, -143], "900 K": [-730, -532, -340, -175]}, "seebeck_coefficient_by_axis_microvolt_per_K": {"a": {"300 K": [-532, -336, -154, -31], "600 K": [-681, -484, -299, -225], "900 K": [-866, -669, -480, -334]}, "b": {"300 K": [-591, -395, -220, -93], "600 K": [-709, -511, -316, -131], "900 K": [-748, -549, -352, -154]}, "c": {"300 K": [-570, -373, -189, -50], "600 K": [-657, -459, -263, -73], "900 K": [-688, -490, -291, -89]}}, "conductivity_over_relaxation_time_1e18_per_ohm_m_s": {"300 K": [0.017, 0.16, 1.5, 11], "600 K": [0.013, 0.13, 1.2, 11], "900 K": [0.012, 0.12, 1.2, 12]}, "conductivity_over_relaxation_time_by_axis_1e18_per_ohm_m_s": {"a": {"300 K": [0.005, 0.049, 0.39, 1.3], "600 K": [0.0026, 0.026, 0.24, 1.8], "900 K": [0.0031, 0.031, 0.31, 3.8]}, "b": {"300 K": [0.033, 0.33, 3.0, 26], "600 K": [0.028, 0.28, 2.8, 27], "900 K": [0.027, 0.27, 2.7, 27]}, "c": {"300 K": [0.012, 0.12, 1.1, 5.9], "600 K": [0.0075, 0.074, 0.7, 4.8], "900 K": [0.0056, 0.055, 0.53, 3.9]}}, "undoped_seebeck_coefficient_microvolt_per_K": {"900 K": 743}, "undoped_seebeck_coefficient_with_scattering_by_density_of_states_microvolt_per_K": {"900 K": 545}, "undoped_seebeck_coefficient_by_axis_microvolt_per_K": {"a": {"900 K": 1257}, "b": {"900 K": -217}, "c": {"900 K": -486}}, "undoped_conductivity_over_relaxation_time_1e18_per_ohm_m_s": {"900 K": 7.7e-05}, "undoped_conductivity_over_relaxation_time_by_axis_1e18_per_ohm_m_s": {"a": {"900 K": 0.00015}, "b": {"900 K": 6.7e-05}, "c": {"900 K": 1.2e-05}}, "undoped_carriers_of_each_sign_per_cm3": {"900 K": 1500000000000000.0}, "fermi_level_above_the_conduction_band_bottom_eV": {"300 K": [-0.11, -0.05, 0.02, 0.13], "600 K": [-0.29, -0.17, -0.05, 0.12], "900 K": [-0.48, -0.3, -0.12, 0.1]}, "conductivity_mass_in_electron_masses": {"300 K": [1.7, 1.7, 1.9, 2.5], "600 K": [2.2, 2.2, 2.3, 2.5], "900 K": [2.3, 2.3, 2.4, 2.4]}, "seebeck_mass_in_electron_masses": {"300 K": [2.0, 2.0, 2.2, 2.9], "600 K": [2.4, 2.4, 2.5, 2.4], "900 K": [2.4, 2.4, 2.4, 2.4]}, "highest_power_factor_over_relaxation_time_1e10_W_per_m_K2_s": {"300 K": 9.0, "600 K": 19, "900 K": 32}, "doping_at_that_power_factor_per_cm3": {"300 K": 6e+20, "600 K": 7e+20, "900 K": 1e+21}, "seebeck_coefficient_at_that_power_factor_microvolt_per_K": {"300 K": -115, "600 K": -159, "900 K": -166}, "gap_of_these_bands_eV": 1.98}, "ground_state": {"method": "r²SCAN", "program": "dft", "energy_above_hull_meV_per_atom": 25, "magnetic_order": "none"}, "notes_on_the_results": {"notes": ["The bands are r²SCAN's, corrected by a fit to HSE06's own levels at 53 k-points. Near the edges the fit misses a point that is left out of it by about 10 meV, on average.", "The bands have a gap of 1.98 eV, against a gap of 1.55 eV in r²SCAN with spin–orbit coupling. HSE06 places f bands only roughly, so these results would be unreliable if the narrow f bands of La lay near a band edge, which this calculation doesn't tell.", "Within 0.3 eV of their bottom, the conduction bands have minima at a point near k = (0.5, 0.03, 0.99) (2 valleys, in one spin–orbit branch), at a point near k = (0, 0.2, 0.01) (2 valleys, in one spin–orbit branch, 0.07 eV higher) and at a point near k = (0.5, 0, 0.23) (2 valleys, 0.28 eV higher). Here k is in the reciprocal axes of the conventional cell. Near the conduction band's bottom the fit misses one of HSE06's own levels by 32 meV, so a valley there may be only the fit's, and the electrons' masses and coefficients may be well off. Valleys with a barrier of under 15 meV between them count as one. Where the coupling parts the spins, a valley that is named for a point may lie beside it.", "The undoped values hang on the gap, and the coefficient above all on the assumption that electrons and holes have the same relaxation time. At 900 K they hold only for a perfect crystal, since a real one's defects can outnumber so few carriers. At 900 K the coefficient can be tens of μV/K off, since the sums count no state over 18 kT from the Fermi level. At 300 and 600 K the gap is too wide for the sums to give them.", "The values without an axis are for grains of all orientations side by side. It can conduct under 5% as well along a as it does at best, so the coefficient there is of little use.", "The highest power factor is sought among the dopings of 10¹⁷ to 10²¹ per cm³ that give the coefficient the carriers' own sign, and leave the Fermi level within 0.5 eV of the gap. At 900 K it is still rising at one of those limits."]}, "run_times": {"this_property": ["r²SCAN+SOC single point with band energies, 13 runs (11 atoms, 48 k-points): from 14 s (bands at 8 k-points) to 95 s (bands at 83 k-points) on 16 vCPUs, summing to 11 min.", "Gaussian-process model of a hybrid's correction to the bands, 4 runs: 2 to 5 s each on 4 vCPUs (AMD EPYC), summing to 12 s.", "HSE06+SOC single point with band energies, 3 runs (11 atoms, 24 k-points, light settings): from 2.2 min (bands at 12 k-points) to 4.8 min (bands at 18 k-points) on 16 vCPUs, summing to 9.5 min.", "BoltzTraP2, band interpolation and Boltzmann transport (11 atoms, 12 bands, 674 irreducible k-points): 20 s on 4 vCPUs (AMD EPYC).", "BoltzTraP2, band interpolation and search for valleys (11 atoms, 12 bands, 674 irreducible k-points): 18 s on 4 vCPUs (AMD EPYC).", "Together these used 5.4 vCPU-hours."]}}